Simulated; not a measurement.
{"formula": "AgCuAl2Te4", "space_group": "I-4", "property": "Seebeck coefficient against doping and temperature", "of": {"carriers": "holes"}, "method": {"name": "Boltzmann equation at a constant relaxation time, on r²SCAN's bands with spin–orbit coupling and without rVV10", "program": "The DFT code and BoltzTraP2 26.3.1"}, "notes": ["BoltzTraP2 interpolated the bands from 190 k-points that symmetry leaves distinct, and misses further points near the edges by about 1 meV.", "Each mass is that of one parabolic band with as many holes and the same conductivity or Seebeck coefficient.", "The values without an axis are for grains of all orientations side by side.", "While one sign of carrier conducts, the coefficient depends on how the relaxation time changes with energy, and not on its length. The second set of values has scattering in proportion to the density of states, which in doped crystals missed measurements by more, nearly always falling short, and sometimes had the wrong sign.", "The highest power factor is sought among the dopings of 10¹⁷ to 10²¹ per cm³ that give the coefficient the carriers' own sign, and leave the Fermi level within 0.5 eV of the gap.", "Doping only moves the Fermi level in the static crystal's bands, which is crude at 10²¹ per cm³. Phonon drag and polarons are left out, and whether the crystal can be so doped or so heated isn't calculated.", "The remaining notes are on the crystal's structure and ground state.", "r²SCAN+rVV10 puts Cu's and Ag's filled d levels too high, so such a compound's gap is typically 0.6 to 1.1 eV too narrow, and can close.", "With spin–orbit coupling a gap in r²SCAN+rVV10 is usually too narrow, so it needn't be nearer the real one than the gap without."], "caution": "Some of these results are doubtful; see the notes after them.", "values": {"net_doping_per_cm3": [1e+18, 1e+19, 1e+20, 1e+21], "seebeck_coefficient_microvolt_per_K": {"300 K": [449, 264, 121, 41], "600 K": [579, 383, 204, 80], "900 K": [652, 454, 265, 115]}, "seebeck_coefficient_with_scattering_by_density_of_states_microvolt_per_K": {"300 K": [340, 163, 61, 4], "600 K": [473, 281, 119, 15], "900 K": [548, 352, 170, 33]}, "seebeck_coefficient_by_axis_microvolt_per_K": {"a": {"300 K": [464, 276, 122, 40], "600 K": [583, 387, 204, 79], "900 K": [652, 454, 264, 112]}, "c": {"300 K": [428, 246, 118, 42], "600 K": [572, 377, 203, 84], "900 K": [651, 454, 267, 120]}}, "conductivity_over_relaxation_time_1e18_per_ohm_m_s": {"300 K": [0.048, 0.47, 4.3, 32], "600 K": [0.042, 0.41, 3.9, 30], "900 K": [0.036, 0.36, 3.5, 27]}, "conductivity_over_relaxation_time_by_axis_1e18_per_ohm_m_s": {"a": {"300 K": [0.043, 0.43, 4.2, 31], "600 K": [0.04, 0.4, 3.8, 29], "900 K": [0.035, 0.35, 3.4, 26]}, "c": {"300 K": [0.059, 0.55, 4.4, 34], "600 K": [0.045, 0.44, 4.1, 32], "900 K": [0.038, 0.38, 3.7, 29]}}, "undoped_seebeck_coefficient_microvolt_per_K": {"900 K": -432}, "undoped_seebeck_coefficient_with_scattering_by_density_of_states_microvolt_per_K": {"900 K": -782}, "undoped_seebeck_coefficient_by_axis_microvolt_per_K": {"a": {"900 K": -466}, "c": {"900 K": -360}}, "undoped_conductivity_over_relaxation_time_1e18_per_ohm_m_s": {"900 K": 0.00045}, "undoped_conductivity_over_relaxation_time_by_axis_1e18_per_ohm_m_s": {"a": {"900 K": 0.00046}, "c": {"900 K": 0.00044}}, "undoped_carriers_of_each_sign_per_cm3": {"900 K": 3400000000000000.0}, "fermi_level_below_the_valence_band_top_eV": {"300 K": [-0.06, 0.0, 0.1, 0.31], "600 K": [-0.2, -0.08, 0.06, 0.29], "900 K": [-0.37, -0.19, 0.0, 0.26]}, "conductivity_mass_in_electron_masses": {"300 K": [0.58, 0.6, 0.66, 0.89], "600 K": [0.68, 0.68, 0.72, 0.94], "900 K": [0.78, 0.78, 0.81, 1.0]}, "seebeck_mass_in_electron_masses": {"300 K": [0.71, 0.76, 0.98, 1.4], "600 K": [0.97, 0.98, 1.1, 1.4], "900 K": [1.1, 1.1, 1.2, 1.4]}, "highest_power_factor_over_relaxation_time_1e10_W_per_m_K2_s": {"300 K": 6.3, "600 K": 20, "900 K": 36}, "doping_at_that_power_factor_per_cm3": {"300 K": 1e+20, "600 K": 5e+20, "900 K": 7e+20}, "seebeck_coefficient_at_that_power_factor_microvolt_per_K": {"300 K": 102, "600 K": 110, "900 K": 133}, "gap_of_these_bands_eV": 1.47}, "structure": {"cell": {"a": 6.16, "c": 12.05}, "sites": [["Ag", "2a", 0, 0, 0], ["Cu", "2c", 0, 0.5, 0.25], ["Al", "2b", 0, 0, 0.5], ["Al", "2d", 0, 0.5, 0.75], ["Te", "8g", 0.2372, 0.2445, 0.3692]], "relaxed_in": "r²SCAN+rVV10", "starting_structure": "a calculated one from the Open Quantum Materials Database"}, "ground_state": {"method": "r²SCAN+rVV10", "program": "dft", "energy_above_hull_meV_per_atom": 7, "magnetic_order": "none"}, "notes_on_the_results": {"notes": ["The bands have a gap of 1.47 eV, against a gap of 1.62 eV without spin–orbit coupling.", "Within 0.3 eV of their top, the valence bands have maxima at Γ (one valley) and at Γ (one valley, 0.07 eV lower).", "The undoped values hang on the gap, and the coefficient above all on the assumption that electrons and holes have the same relaxation time. At 900 K they hold only for a perfect crystal, since a real one's defects can outnumber so few carriers. At 300 and 600 K the gap is too wide for the sums to give them."], "on_the_method": {"known_error": "In our only tests with gaps over 1 eV in r²SCAN, on three oxides and TiCoSb, whose gaps reach 2.2 eV, it fell short of all 14 measured coefficients, typically by a third."}}, "run_times": {"this_property": ["r²SCAN single point, 2 runs (8 atoms): 10 s (36 k-points) and 19 s (200 k-points) on 4 vCPUs (AMD EPYC).", "r²SCAN single point with band energies, 2 runs (8 atoms, 36 k-points): 14 s (bands at 18 k-points) and 20 s (bands at 62 k-points) on 4 vCPUs (AMD EPYC).", "r²SCAN+SOC single point with band energies, 3 runs (8 atoms, 36 k-points): from 23 s (bands at 66 k-points) to 43 s (bands at 115 k-points) on 16 vCPUs (AMD EPYC), summing to 93 s.", "r²SCAN+SOC single point with band energies (8 atoms, 36 k-points, bands at 7 k-points): 30 s on 4 vCPUs (AMD EPYC).", "BoltzTraP2, band interpolation and Boltzmann transport (8 atoms, 18 bands, 190 irreducible k-points): 11 s on 4 vCPUs (AMD EPYC).", "BoltzTraP2, band interpolation and search for valleys (8 atoms, 18 bands, 190 irreducible k-points): 7 s on 4 vCPUs (AMD EPYC).", "Together these used 32 vCPU-minutes."]}}